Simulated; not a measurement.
{"formula": "NiPt4Cu4", "space_group": "I4/mmm", "property": "plasma frequency and Fermi velocity", "method": {"name": "r²SCAN", "program": "The DFT code and BoltzTraP2 26.3.1", "known_error": "In our tests on 28 metals, its plasma frequencies missed the measured ones by 13% in the median and were mostly too high, most of all in the magnets Fe and FeSn, at 1.7 and 2.6 times the measured."}, "notes": ["BoltzTraP2 interpolated the bands from 3900 irreducible k-points. The sums over the Fermi surface are at 300 K, without spin–orbit coupling. The plasma frequency is Drude's, unscreened. All electrons are taken to have one mean free path λ, which isn't calculated. Correlations that make electrons heavier are left out.", "These are the figures of the magnetic order that is given, and can change much with that order."], "caution": "The crystal's structure or ground state is in some doubt; see the notes after the results.", "structure": {"cell": {"a": 8.066, "c": 3.662}, "sites": [["Ni", "2a", 0, 0, 0], ["Pt", "8h", 0.3346, 0.3346, 0], ["Cu", "8i", 0.3394, 0, 0]], "relaxed_in": "r²SCAN", "starting_structure": "a calculated one from the Alexandria database"}, "values": {"plasma_frequency_eV": 3.98, "rms_fermi_velocity_1e5_m_per_s": 3.37, "resistivity_times_mean_free_path_1e-16_ohm_m2": 12.3, "lowest_plasma_frequency_eV": 3.97, "highest_plasma_frequency_eV": 4.01, "resistivity_times_mean_free_path_along_best_axis_1e-16_ohm_m2": 11.9, "resistivity_times_mean_free_path_along_worst_axis_1e-16_ohm_m2": 12.5}, "ground_state": {"method": "r²SCAN", "program": "dft", "energy_above_hull_meV_per_atom": 73, "magnetic_order": "antiferromagnetic"}, "notes_on_the_results": {"notes": ["The plasma frequency is 3.97 eV in the ab plane and 4.01 along c, with a root mean square of 3.98. On their own k-mesh, these sums have 0.71 states per eV and atom at the Fermi level.", "The resistivity times λ is 12.5 × 10⁻¹⁶ Ω m² in the ab plane and 11.9 along c, with a harmonic mean of 12.3.", "The remaining notes are on the crystal's structure and ground state.", "Only some starts reach its moments, and DFT often gives such a metal moments that the real one lacks, so this one's may not be real."]}, "run_times": {"this_property": ["r²SCAN single point with band energies, 37 runs (18 atoms, 540 k-points, spin-polarised): from 31 s (bands at 45 k-points) to 4.0 min (bands at 260 k-points) on 16 vCPUs, summing to 49 min.", "BoltzTraP2, band interpolation and Boltzmann transport, 5 runs (18 atoms, 28 bands): from 7 s (45 irreducible k-points) to 27 s (1,458 irreducible k-points) on 4 vCPUs (Intel Xeon), summing to 63 s.", "BoltzTraP2, band interpolation and Boltzmann transport (18 atoms, 28 bands, 3,900 irreducible k-points): 81 s on 32 vCPUs (Intel Xeon).", "Together these used 14 vCPU-hours."]}}